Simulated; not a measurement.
{"title": "First ligand exchange, on hydroxylated rutile SnO₂(110), with 4.7 terminal OH and 4.7 bridging OH per nm²: InCl₃ monomer binds at O–H and loses Cl as HCl", "sort": "first ligand exchange", "process": "Steps of this sort occur in a precursor's half-cycle of atomic layer deposition. These molecules and this surface are one of many combinations that were calculated for comparison, and need not be a working process.", "equation": "O–H* + InCl₃ → O–InCl₂* + HCl", "notation": "A star marks what is bound to the surface. InCl₃ arrives as a monomer. Such compounds can form dimers or chains, and the energies leave out what it takes to part those.", "surface": "hydroxylated rutile SnO₂(110), with 4.7 terminal OH and 4.7 bridging OH per nm²", "molecules": ["InCl₃, indium trichloride", "HCl, hydrogen chloride"], "series": [{"series": "on several surfaces: InCl₃ monomer binds at X–H and loses Cl as HCl", "what_changes": "the surface", "here": "hydroxylated rutile SnO₂(110), with 4.7 terminal OH and 4.7 bridging OH per nm²"}, {"series": "on hydroxylated rutile SnO₂(110), with 4.7 terminal OH and 4.7 bridging OH per nm²: MCl₃ binds at O–H and loses Cl as HCl", "what_changes": "the central atom M", "here": "In (monomer)"}, {"series": "on hydroxylated rutile SnO₂(110), with 4.7 terminal OH and 4.7 bridging OH per nm²: InL₃ binds at O–H and loses L as HL", "what_changes": "the ligand L", "here": "Cl (monomer)"}], "method": {"slab": "The slab was cut from the bulk crystal, with 4 trilayers, of which the lowest 2 are held. Water was split on it, at places that were sought with the learned potential PET-MAD and ranked in r²SCAN+rVV10. Its back has the same ending, which is held too. The cell has r²SCAN+rVV10's own lattice constants. Binding on this face changes with the number of layers. On the bare slab, split water is bound about 0.1 eV (6%) more weakly than with five or six. For this record DFT relaxed all but the 90 held atoms of the slab's 180 (Sn₄₈H₂₄O₁₀₈), in a periodic cell of 11.71 by 11.71 Å at 70° (1.29 nm²) that is 30 Å high.", "dft": "Plane-wave PAW DFT in our DFT code, with a cutoff of 540 eV (around which the plane waves fade out), the Γ point alone, Gaussian smearing of 0.01 eV and a dipole correction. Each gas is one molecule in a box, at the same cutoff. Structures were converged on r²SCAN+rVV10's own forces, to 0.03 eV/Å unless a doubt says otherwise, by our optimiser, in which a learned potential only chooses the next point. Each energy is then a single point with a search for lower electronic states, magnetic ones included. The values in HSE06-D3(BJ), rev-vdW-DF2, RPBE and ωB97M-V are such single points on r²SCAN+rVV10's structures, and not those methods' own minima or saddles. RPBE has no dispersion term, so can put a state that dispersion binds, as it does a large adsorbed molecule, far too high.", "search": "Paths were searched with the potential PET-MAD (PET-MAD-S 1.6, learned from r²SCAN without spin), with D3(BJ) added. From 28 choices of reacting atoms it relaxed 220 poses with the bonds half made, tried to climb from 36 of them to saddles, and drove the bonds from 20 other starts, and found 19 paths, repeats included. The choices were of these sorts: at an OH bonded to one Sn, with that group's own hydrogen; at an OH bonded to two Sn, with that group's own hydrogen; at an OH bonded to two Sn, with the proton of a neighbour, an OH bonded to one Sn; at an OH bonded to one Sn, with the proton of a neighbour, an OH bonded to one Sn; at an OH bonded to one Sn, with the proton of a neighbour, an OH bonded to two Sn; at an OH bonded to two Sn, with the proton of a neighbour, an OH bonded to two Sn; at an OH bonded to two Sn, with that group's own hydrogen, from a start that also touches an OH bonded to one Sn; at an OH bonded to one Sn, with that group's own hydrogen, from a start that also touches an OH bonded to two Sn; and 3 more. A second learned potential made 175 further searches for saddles and relaxed 200 poses of the adsorbed gas. 7 of the lowest paths were then tried in DFT. The record gives one that runs downhill from the gas if there is one, and otherwise the lowest, preferring those without side reactions. Each saddle has a negative curvature in DFT, and was followed down on both sides. A lower path, or another reaction altogether, may exist. Any barrier between the gas and the path's start wasn't searched for in DFT.", "zero_point_terms": "They are harmonic, from the vibrations of 11 atoms at and around the reacting bonds, with all the others held. Each is for r²SCAN+rVV10's own states, and needn't suit a method whose value is between others.", "warnings": "The optimiser's points go through the program's interface for dynamics, which can warn of a trajectory's energy whenever the search jumps to an unrelated structure. A real change of electronic state at a given structure shows against its single point, and is then listed as a doubt."}, "known_errors": ["This sort of step missed our check against measurements. Against 4 measured apparent activation energies, of silanes with silica's OH and of water with Al–CH₃, with zero-point terms added, r²SCAN+rVV10 was off by 0.27 eV on average (31% of their mean size), and too low in 2. On the same structures the error was 0.26 eV (30%) in HSE06-D3(BJ), 0.28 eV (33%) in rev-vdW-DF2, 0.48 eV (56%) in RPBE. Of 5 differences over 0.3 eV between those cases, r²SCAN+rVV10 had the right sign in 3, and was off by 0.45 eV (55%) on average. One reference was measured in supercritical CO₂, and one is our slope through two measured rates. No barrier of a metal precursor, or on a nitride, was checked. As a rough test of energies, one molecule's ligand exchanges in r²SCAN+rVV10 released this share of a whole cycle's measured heat, which includes the film's condensation: 72% for Al₂O₃.", "In 97 random steps of this kind, searched with one potential, a second search with twice the tries found a path more than 0.1 eV lower, or one with no barrier, in 16, where barriers averaged 0.9 eV. Three slower ones hadn't ended, and neither search can find a mechanism that wasn't among its routes.", "On our structures, mostly of non-metals, VASP's single points repeated 133 of r²SCAN+rVV10's barriers to 0.008 eV on average (1% of their mean size), and 159 reaction energies to 0.012 eV (1%). A finer k-mesh moved such values by under 0.01 eV on average (under 1%), and by 0.17 eV at most.", "Energies are electronic ones, extrapolated to no smearing, with no zero-point, thermal or entropy terms and no spin–orbit coupling. They hold for this slab and coverage, and the slab's size wasn't varied for this case."], "doubts": ["Some of these results are doubtful; see the notes after them."], "reacting_bonds": {"site_and_mechanism": "at an OH bonded to two Sn, with the proton of a neighbour, an OH bonded to one Sn", "bonds_to_form": ["H175–Cl182", "In181–O161"], "bonds_to_break": ["O174–H175"], "bonds_free_to_break_or_stay": ["In181–Cl182"]}, "outcome": "One saddle was found on the path. The path's largest rise is from the adsorbed complex to the products apart.", "values": [{"quantity": "barrier", "definition": "The energy of the saddle less that of the adsorbed complex. The path itself starts 0.07 eV above the latter, and no barrier between those two was calculated.", "eV": {"r²SCAN+rVV10": 1.08, "HSE06-D3(BJ)": 1.17, "rev-vdW-DF2": 0.93, "RPBE": 1.0, "ωB97M-V": 1.21}, "agreement": "The slab's 4 methods with dispersion span 0.28 eV, or 26% of r²SCAN+rVV10's value.", "zero_point_term_to_add_eV": {"r²SCAN+rVV10": -0.11}}, {"quantity": "saddle's energy from the gas", "definition": "The energy of the saddle less that of the reactants apart. It's negative where the saddle lies below the gas's level.", "eV": {"r²SCAN+rVV10": -0.77, "HSE06-D3(BJ)": -0.77, "rev-vdW-DF2": -0.43, "RPBE": 0.56, "ωB97M-V": -0.65}, "agreement": "The slab's 4 methods with dispersion agree on the sign, and span 0.34 eV, or 44% of r²SCAN+rVV10's value. RPBE, without dispersion, has the opposite sign to r²SCAN+rVV10.", "zero_point_term_to_add_eV": {"r²SCAN+rVV10": -0.1}}, {"quantity": "reverse barrier", "definition": "The energy of the saddle less that of the path's end.", "eV": {"r²SCAN+rVV10": 0.06, "HSE06-D3(BJ)": 0.11, "rev-vdW-DF2": 0.05, "RPBE": 0.14, "ωB97M-V": 0.23}, "agreement": "The slab's 4 methods with dispersion span 0.18 eV.", "zero_point_term_to_add_eV": {"r²SCAN+rVV10": -0.03}}, {"quantity": "largest rise", "definition": "Each method's own largest rise from one state to a later one, between the reactants and the products, among the states that it calculated. In r²SCAN+rVV10 it's from the adsorbed complex to the products apart.", "eV": {"r²SCAN+rVV10": 1.3, "HSE06-D3(BJ)": 1.31, "rev-vdW-DF2": 1.11, "RPBE": 1.0, "ωB97M-V": 1.23}, "agreement": "The slab's 4 methods with dispersion span 0.20 eV, or 15% of r²SCAN+rVV10's value.", "zero_point_term_to_add_eV": {"r²SCAN+rVV10": -0.12}}, {"quantity": "adsorption energy", "definition": "The energy of the adsorbed complex less that of the reactants apart. It's negative where the gas binds, before it reacts. Only places near the reacting sites were searched.", "eV": {"r²SCAN+rVV10": -1.85, "HSE06-D3(BJ)": -1.94, "rev-vdW-DF2": -1.37, "RPBE": -0.43, "ωB97M-V": -1.86}, "agreement": "The slab's 4 methods with dispersion agree on the sign, and span 0.57 eV, or 31% of r²SCAN+rVV10's value. RPBE, without dispersion, has the same sign as r²SCAN+rVV10.", "zero_point_term_to_add_eV": {"r²SCAN+rVV10": 0.01}}, {"quantity": "reaction energy", "definition": "The energy of the products apart less that of the reactants apart. It's negative where the step releases energy. The surface after was relaxed from this path's end, and may not be in its lowest form.", "eV": {"r²SCAN+rVV10": -0.55, "HSE06-D3(BJ)": -0.63, "rev-vdW-DF2": -0.26, "RPBE": 0.36, "ωB97M-V": -0.63}, "agreement": "The slab's 4 methods with dispersion agree on the sign, and span 0.37 eV, or 67% of r²SCAN+rVV10's value. RPBE, without dispersion, has the opposite sign to r²SCAN+rVV10.", "zero_point_term_to_add_eV": {"r²SCAN+rVV10": -0.11}}, {"quantity": "reaction energy to the lowest product found", "definition": "The same equation's energy, to the lowest product of a separate search over sites and conformers, which a learned potential proposed and DFT relaxed. No path to that product was calculated. This case's series take this value. Its route or site, before it relaxed: at an OH bonded to one Sn, with the proton of a neighbour, an OH bonded to two Sn. In it O161 is bonded to Sn150, Sn147 and In181; O174 is bonded to H175, Sn144 and In181; In181 is bonded to O161, O174, Cl182 and Cl184.", "eV": {"r²SCAN+rVV10": -0.67, "HSE06-D3(BJ)": -0.72, "rev-vdW-DF2": -0.38, "RPBE": 0.25, "ωB97M-V": -0.75}, "agreement": "The slab's 4 methods with dispersion agree on the sign, and span 0.37 eV, or 55% of r²SCAN+rVV10's value. RPBE, without dispersion, has the opposite sign to r²SCAN+rVV10."}, {"quantity": "reaction energy before anything leaves", "definition": "The energy of the path's end less that of the reactants apart.", "eV": {"r²SCAN+rVV10": -0.83, "HSE06-D3(BJ)": -0.88, "rev-vdW-DF2": -0.48, "RPBE": 0.43, "ωB97M-V": -0.87}, "agreement": "The slab's 4 methods with dispersion agree on the sign, and span 0.40 eV, or 48% of r²SCAN+rVV10's value. RPBE, without dispersion, has the opposite sign to r²SCAN+rVV10.", "zero_point_term_to_add_eV": {"r²SCAN+rVV10": -0.07}}, {"quantity": "desorption energy of what leaves", "definition": "The energy of the products apart less that of the path's end. It includes the surface's relaxation afterwards, and no barrier to it was searched for.", "eV": {"r²SCAN+rVV10": 0.28, "HSE06-D3(BJ)": 0.25, "rev-vdW-DF2": 0.23, "RPBE": -0.07, "ωB97M-V": 0.25}, "agreement": "The slab's 4 methods with dispersion agree on the sign, and span 0.05 eV, or 18% of r²SCAN+rVV10's value. RPBE, without dispersion, has the opposite sign to r²SCAN+rVV10.", "zero_point_term_to_add_eV": {"r²SCAN+rVV10": -0.04}}], "rate_constants": {"about": "log₁₀ of rates in s⁻¹ over one saddle at one site, by harmonic transition-state theory. Each takes its method's energies, and r²SCAN+rVV10's quantum vibrations of the atoms that the zero-point terms cover, with those under 50 cm⁻¹ raised to that. The spread is that of the methods with dispersion. It isn't the whole error, since tunnelling, other paths, anharmonic motion and the other atoms' entropy are left out. None is given where a barrier is too low for the theory, or from a molecule that the method binds by under 3kT. They haven't been checked against measurements, and aren't rates of growth or etching.", "tables": [{"of": "From the gas over the saddle. It's for a free site and an ideal gas at 1 Torr, and holds while adsorbed molecules mostly desorb again. None is given where they would mostly fill the site. The products lie above this saddle, so the whole step can be far slower.", "rates": [{"celsius": 300, "log10_per_second": {"r²SCAN+rVV10": null, "HSE06-D3(BJ)": null, "rev-vdW-DF2": 4.5, "RPBE": -4.3, "ωB97M-V": null}}, {"celsius": 400, "log10_per_second": {"r²SCAN+rVV10": null, "HSE06-D3(BJ)": null, "rev-vdW-DF2": 3.9, "RPBE": -3.6, "ωB97M-V": null}}]}, {"of": "From the adsorbed complex over the saddle. The molecule can desorb instead, so this doesn't rank gases by how readily they react. The products lie above this saddle, so the whole step can be far slower.", "rates": [{"celsius": 100, "log10_per_second": {"r²SCAN+rVV10": -0.6, "HSE06-D3(BJ)": -1.7, "rev-vdW-DF2": 1.4, "RPBE": 0.6, "ωB97M-V": -2.3}, "spread_in_decades": 3.7}, {"celsius": 200, "log10_per_second": {"r²SCAN+rVV10": 2.2, "HSE06-D3(BJ)": 1.3, "rev-vdW-DF2": 3.8, "RPBE": 3.2, "ωB97M-V": 0.9}, "spread_in_decades": 2.9}, {"celsius": 300, "log10_per_second": {"r²SCAN+rVV10": 4.0, "HSE06-D3(BJ)": 3.3, "rev-vdW-DF2": 5.3, "RPBE": 4.8, "ωB97M-V": 2.9}, "spread_in_decades": 2.4}, {"celsius": 400, "log10_per_second": {"r²SCAN+rVV10": 5.3, "HSE06-D3(BJ)": 4.7, "rev-vdW-DF2": 6.4, "RPBE": 5.9, "ωB97M-V": 4.3}, "spread_in_decades": 2.1}]}, {"of": "Backwards from the path's end over the saddle. The molecule can desorb instead, so this doesn't rank gases by how readily they react.", "rates": [{"celsius": 100, "log10_per_second": {"r²SCAN+rVV10": 11.4, "HSE06-D3(BJ)": 10.8, "rev-vdW-DF2": null, "RPBE": null, "ωB97M-V": 9.2}}, {"celsius": 200, "log10_per_second": {"r²SCAN+rVV10": 11.4, "HSE06-D3(BJ)": 10.9, "rev-vdW-DF2": null, "RPBE": null, "ωB97M-V": 9.7}}, {"celsius": 300, "log10_per_second": {"r²SCAN+rVV10": 11.4, "HSE06-D3(BJ)": 11.0, "rev-vdW-DF2": null, "RPBE": null, "ωB97M-V": 10.0}}, {"celsius": 400, "log10_per_second": {"r²SCAN+rVV10": 11.4, "HSE06-D3(BJ)": 11.1, "rev-vdW-DF2": null, "RPBE": null, "ωB97M-V": 10.2}}]}]}, "states": {"about": "All of these are r²SCAN+rVV10's, unless a key names another method. An atom's number is its place in the cell, and a bonded neighbour is any atom within about 1.3 times the sum of the covalent radii, which at a saddle can be a mere contact. Energies count from the surface before the step, with any arriving gas far away. An imaginary wavenumber is from DFT's curvature along a direction that the optimiser's model gave, so its size is a lower limit. Stiff vibrations are the harmonic ones above 1300 cm⁻¹, of the atoms around the reacting bonds alone. A slab's gap and edges are those of the whole thin slab at its k-points, surface states and underside included, so they aren't the material's own. Where a molecule has no bound empty level, its LUMO is a state of its box. The dipole is the whole cell's, and is positive where its positive end is on top.", "in_order": [{"state": "the surface before the step", "is": "a minimum", "lengths_Å": {"O174–H175": 0.97}, "stiff_vibrations_per_cm": [3004, 3736], "bonded_neighbours_Å": {"O161": "H167 1.00, Sn150 2.10, Sn147 2.11", "O174": "H175 0.97, Sn144 2.02", "H175": "O174 0.97"}, "bader_charges_e": {"O161": -1.27, "O174": -1.24, "H175": 0.59}, "gap_eV": {"r²SCAN+rVV10": 2.29, "HSE06-D3(BJ)": 3.39}, "band_edges_from_the_vacuum_eV": {"r²SCAN+rVV10": {"highest_filled": -7.49, "lowest_empty": -5.2}, "HSE06-D3(BJ)": {"highest_filled": -8.39, "lowest_empty": -4.99}}, "dipole_e_Å": 0.0}, {"state": "the arriving gas", "is": "a molecule of InCl₃", "lengths_Å": {"In181–Cl182": 2.3}, "bonded_neighbours_Å": {"In181": "Cl184 2.30, Cl182 2.30, Cl183 2.30", "Cl182": "In181 2.30"}, "bader_charges_e": {"In181": 1.62, "Cl182": -0.54}, "homo_lumo_gap_eV": {"r²SCAN+rVV10": 4.79, "HSE06-D3(BJ)": 5.73}}, {"state": "the adsorbed complex", "is": "a minimum off the path, the lowest that was found with the gas whole, which may lie at another site", "energy_eV": -1.85, "lengths_Å": {"In181–Cl182": 2.34, "In181–O172": 2.21, "In181–O174": 2.23}, "stiff_vibrations_per_cm": [2999, 3698], "bonded_neighbours_Å": {"O172": "H179 0.97, Sn142 2.03, In181 2.21", "O174": "H175 0.97, Sn144 2.05, In181 2.23", "In181": "O172 2.21, O174 2.23, Cl182 2.34, Cl183 2.45, Cl184 2.45", "Cl182": "In181 2.34"}, "bader_charges_e": {"O172": -1.26, "O174": -1.25, "In181": 1.8, "Cl182": -0.61, "sum over the atoms from the gas": -0.05}, "gap_eV": {"r²SCAN+rVV10": 1.79, "HSE06-D3(BJ)": 2.63}, "dipole_e_Å": -0.78, "other_bonds_since_the_reactants": "O172–In181 and O174–In181 formed"}, {"state": "the path's start", "is": "a minimum", "energy_eV": -1.78, "lengths_Å": {"H175–Cl182": 2.09, "In181–O161": 2.09, "O174–H175": 0.98, "In181–Cl182": 2.37}, "other_bonds_since_the_reactants": "H167–O174 formed, and O161–H167 parted"}, {"state": "the saddle", "is": "a saddle", "energy_eV": -0.77, "lengths_Å": {"H175–Cl182": 1.42, "In181–O161": 2.13, "O174–H175": 1.41, "In181–Cl182": 2.74}, "angles_deg": {"O174–H175–Cl182": 149, "In181–Cl182–H175": 64, "Cl182–In181–O161": 149}, "imaginary_wavenumber_per_cm": 222, "stiff_vibrations_per_cm": [1324, 1522, 2765], "bonded_neighbours_Å": {"O161": "Sn147 2.06, Sn150 2.06, In181 2.13", "O174": "H167 1.02, Sn144 2.13, In181 2.26", "H175": "Cl182 1.42", "In181": "O161 2.13, O174 2.26, Cl184 2.33, Cl183 2.37, Cl182 2.74", "Cl182": "H175 1.42, In181 2.74"}, "bader_charges_e": {"O161": -1.3, "O174": -1.25, "H175": 0.48, "In181": 1.8, "Cl182": -0.49}, "gap_eV": {"r²SCAN+rVV10": 2.2, "HSE06-D3(BJ)": 3.07}, "dipole_e_Å": -0.41, "other_bonds_since_the_reactants": "H167–O174 formed, and O161–H167 parted"}, {"state": "the path's end", "is": "a minimum", "energy_eV": -0.83, "lengths_Å": {"H175–Cl182": 1.29, "In181–O161": 2.12, "O174–H175": 2.05, "In181–Cl182": 3.17}, "stiff_vibrations_per_cm": [2793, 3043], "bonded_neighbours_Å": {"O161": "Sn147 2.06, Sn150 2.06, In181 2.12", "O174": "H167 1.00, Sn144 2.10, In181 2.14", "H175": "Cl182 1.29", "In181": "O161 2.12, O174 2.14, Cl184 2.32, Cl183 2.37", "Cl182": "H175 1.29"}, "bader_charges_e": {"O161": -1.3, "O174": -1.26, "H175": 0.35, "In181": 1.8, "Cl182": -0.34}, "gap_eV": {"r²SCAN+rVV10": 2.27, "HSE06-D3(BJ)": 3.17}, "dipole_e_Å": -0.37, "other_bonds_since_the_reactants": "H167–O174 and O174–In181 formed, and O161–H167 parted"}, {"state": "the surface after the step", "is": "a minimum", "lengths_Å": {"In181–O161": 2.09}, "stiff_vibrations_per_cm": [3181], "bonded_neighbours_Å": {"O161": "Sn147 2.06, Sn150 2.07, In181 2.09", "O174": "H167 1.00, Sn144 2.10, In181 2.11", "In181": "O161 2.09, O174 2.11, Cl184 2.31, Cl183 2.37"}, "bader_charges_e": {"O161": -1.3, "O174": -1.25, "In181": 1.8}, "gap_eV": {"r²SCAN+rVV10": 2.25, "HSE06-D3(BJ)": 3.2}, "band_edges_from_the_vacuum_eV": {"r²SCAN+rVV10": {"highest_filled": -7.91, "lowest_empty": -5.65}, "HSE06-D3(BJ)": {"highest_filled": -8.66, "lowest_empty": -5.46}}, "dipole_e_Å": -0.33, "other_bonds_since_the_reactants": "H167–O174 and O174–In181 formed, and O161–H167 parted"}, {"state": "the leaving gas", "is": "a molecule of HCl", "lengths_Å": {"H175–Cl182": 1.28}, "stiff_vibrations_per_cm": [2970], "bonded_neighbours_Å": {"H175": "Cl182 1.28", "Cl182": "H175 1.28"}, "bader_charges_e": {"H175": 0.29, "Cl182": -0.29}, "homo_lumo_gap_eV": {"r²SCAN+rVV10": 7.77, "HSE06-D3(BJ)": 8.29}}]}, "structures": {"about": "Positions in Å of the reacting groups and the atoms that hold them, with the vacuum along +z. The slab is periodic in its plane, so two bonded atoms may be printed a cell apart. The minima and saddles are r²SCAN+rVV10's.", "the path's start": "Sn144 5.93 8.27 18.47; Sn147 2.69 10.14 18.48; Sn150 5.27 11.95 18.46; O161 4.00 11.02 19.81; H167 7.02 9.04 20.70; O174 6.24 8.40 20.56; H175 5.52 8.63 21.20; In181 3.71 11.39 21.85; Cl182 4.53 9.42 22.87; Cl183 5.04 13.32 22.29; Cl184 1.47 11.67 22.46", "the saddle": "Sn144 5.92 8.29 18.47; Sn147 2.69 10.14 18.47; Sn150 5.27 11.94 18.47; O161 4.06 10.93 19.79; H167 6.89 9.19 20.65; O174 6.00 8.70 20.56; H175 5.86 7.93 21.73; In181 4.55 10.03 21.66; Cl182 5.38 7.82 23.06; Cl183 6.08 11.61 22.54; Cl184 2.44 9.97 22.63", "the path's end": "Sn144 5.92 8.29 18.48; Sn147 2.69 10.14 18.47; Sn150 5.27 11.94 18.46; O161 4.05 10.94 19.79; H167 6.88 9.09 20.67; O174 5.99 8.64 20.56; H175 5.99 7.36 22.16; In181 4.65 9.96 21.57; Cl182 5.76 7.63 23.40; Cl183 6.11 11.55 22.55; Cl184 2.68 9.55 22.71"}, "notes_on_the_results": {"doubts": ["By the path's start, O161–H167 parted too. The equation doesn't show that, and the energies include it."]}, "run_times": ["search for the step's paths with the learned potential PET-MAD and D3(BJ) (184 atoms): 13,032 s on 16 vCPUs (AMD EPYC).", "first guesses at the step's saddles with the learned potential PET-MAD and D3(BJ) (184 atoms): 802 s on 16 vCPUs (AMD EPYC).", "searches for saddles and their ends with a learned potential, and not DFT, 3 runs (184 atoms): 39 to 371 s each on one shared H100.", "turning groups about their bonds, with no energies: 2 s on 4 vCPUs (Intel Xeon).", "relaxations with a learned potential, and not DFT, 2 runs (182 to 184 atoms): 32 to 46 s each on one shared H100.", "checks of the proposed structures with the learned potential PET-MAD and D3(BJ), 2 runs (184 atoms): 71 to 430 s each on 8 vCPUs (AMD EPYC).", "r²SCAN+rVV10 relaxation in our DFT code, with the learned potential PET-MAD choosing the steps, 10 runs (180 to 184 atoms): 44 to 220 s each on 16 vCPUs (AMD EPYC, Intel Xeon).", "r²SCAN+rVV10 single point in our DFT code, with a search for lower electronic states, 13 runs (180 to 184 atoms): 87 to 206 s each on 16 vCPUs (AMD EPYC, Intel Xeon, Intel Xeon 6975P-C).", "r²SCAN+rVV10 relaxation of a molecule in our DFT code, with the learned potential PET-MAD choosing the steps, 2 runs (2 to 4 atoms): 16 to 45 s each on 8 vCPUs (Intel Xeon).", "r²SCAN+rVV10 single point of a molecule in our DFT code, with a search for lower electronic states, 2 runs (2 to 4 atoms): 23 to 51 s each on 8 vCPUs (Intel Xeon).", "r²SCAN+rVV10 search for saddles and their ends in our DFT code, with the learned potential PET-MAD choosing the steps (184 atoms): 3,887 s on 16 vCPUs (AMD EPYC).", "search for the lowest product with the learned potential PET-MAD and D3(BJ) (184 atoms): 731 s on 16 vCPUs (AMD EPYC).", "rev-vdW-DF2 single point in our DFT code, with a search for lower electronic states, 2 runs (180 to 182 atoms): 75 to 107 s each on 16 vCPUs (AMD EPYC).", "RPBE single point in our DFT code, with a search for lower electronic states, 2 runs (180 to 182 atoms): 93 to 98 s each on 16 vCPUs (Intel Xeon, Intel Xeon Platinum 8488C).", "HSE06-D3(BJ) single point in our DFT code, with a search for lower electronic states (182 atoms): 27 s on one H100.", "ωB97M-V single point in our DFT code, with a search for lower electronic states, 2 runs (180 to 182 atoms): 33 to 36 s each on one H100.", "rev-vdW-DF2 single point of a molecule in our DFT code, with a search for lower electronic states, 2 runs (2 to 4 atoms): 17 to 30 s each on 8 vCPUs (Intel Xeon).", "RPBE single point of a molecule in our DFT code, with a search for lower electronic states, 2 runs (2 to 4 atoms): 12 to 14 s each on 8 vCPUs (Intel Xeon).", "HSE06-D3(BJ) single point of a molecule in our DFT code, with a search for lower electronic states, 2 runs (2 to 4 atoms): 22 to 31 s each on 8 vCPUs (Intel Xeon).", "ωB97M-V single point of a molecule in our DFT code, with a search for lower electronic states, 2 runs (2 to 4 atoms): 79 to 89 s each on 8 vCPUs (Intel Xeon).", "HSE06-D3(BJ) single point in our DFT code, with a search for lower electronic states (180 atoms): 826 s on 16 vCPUs (Intel Xeon).", "rev-vdW-DF2 single points on 4 structures in our DFT code, with a search for lower electronic states (184 atoms): 1,244 s on 16 vCPUs (Intel Xeon).", "RPBE single points on 4 structures in our DFT code, with a search for lower electronic states (184 atoms): 213 s on 16 vCPUs (AMD EPYC).", "HSE06-D3(BJ) single points on 4 structures in our DFT code, with a search for lower electronic states (184 atoms): 108 s on one H100.", "ωB97M-V single points on 4 structures in our DFT code, with a search for lower electronic states (184 atoms): 141 s on one H100.", "r²SCAN+rVV10 force constants by finite differences in our DFT code, 5 runs (180 to 184 atoms): 401 to 1,494 s each on 16 vCPUs (AMD EPYC, Intel Xeon).", "r²SCAN+rVV10 force constants by finite differences in our DFT code, 2 runs (2 to 4 atoms): 62 to 190 s each on 8 vCPUs (Intel Xeon)."]}